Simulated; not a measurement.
{"formula": "C14H6Cl2CuN2O8", "space_group": "P-1", "property": "magnetic ground state among collinear orders", "method": {"name": "r²SCAN+rVV10", "program": "dft", "known_error": "On insulators without a U in our tests, it told rightly whether a magnet has a net moment or is an antiferromagnet in 124 of 135, missed measured ordered moments by 0.4 μB on average, and gave an order to 9 of 22 that really have none. Its competing phases and elements may have used any of our builds. Put on one zero, their energies agreed within 0.13 meV per atom in nine of ten, but about one magnetic run in fifty ended in another state."}, "notes": ["The moments are spins alone, and a site's is that within a sphere whose radius is about 0.4 of its atom's shortest bond.", "A label such as O1 counts that element's sites, in the structure's order.", "Without a U, the gap in r²SCAN+rVV10 of a compound with moments on an open d shell can be several times too narrow."], "caution": "Some of these results are doubtful; see the notes after them.", "values": {"magnetic_order": "antiferromagnetic", "kind_of_order_is_decided_in_this_method": true, "net_moment_μB_per_formula_unit": 0.0, "site_moments_μB": {"Cu": [0.66, -0.66], "O1": [0.06, -0.06], "O3": [0.06, -0.06], "O4": [0.05, -0.05], "O7": [0.04, -0.04]}, "list_of_orders": [{"order": "the ground state's order (spins opposed in all of the Cu–Cu pairs at 2.49 Å, none at 3.18 Å, none at 10.60 Å and all at 13.27 Å)", "energy_meV_per_magnetic_atom": -17.5}, {"order": "spins opposed in all of the Cu–Cu pairs at 2.49 Å, none at 3.18 Å, all at 10.60 Å and all at 13.27 Å", "energy_meV_per_magnetic_atom": -17.5}, {"order": "spins opposed in all of the Cu–Cu pairs at 2.49 Å, none at 3.18 Å, none at 10.60 Å and none at 13.27 Å", "energy_meV_per_magnetic_atom": -17.5}, {"order": "spins opposed in all of the Cu–Cu pairs at 2.49 Å, none at 3.18 Å, all at 10.60 Å and none at 13.27 Å", "energy_meV_per_magnetic_atom": -17.5}, {"order": "parallel spins", "energy_meV_per_magnetic_atom": 0}]}, "structure": {"cell": {"a": 4.978, "b": 11.63, "c": 13.845, "alpha": 83.48, "beta": 84.97, "gamma": 85.49}, "sites": [["Cu", "2i", 0.2092, 0.0508, 0.4711], ["C", "2i", 0.0151, 0.7835, 0.0638], ["C", "2i", 0.0177, 0.8688, 0.2456], ["C", "2i", 0.0247, 0.9094, 0.3437], ["C", "2i", 0.1278, 0.2262, 0.7635], ["C", "2i", 0.1305, 0.2664, 0.8539], ["C", "2i", 0.156, 0.9206, 0.1621], ["C", "2i", 0.1611, 0.8782, 0.0724], ["C", "2i", 0.2442, 0.8225, 0.5862], ["C", "2i", 0.224, 0.4427, 0.277], ["C", "2i", 0.249, 0.4383, 0.3759], ["C", "2i", 0.3829, 0.3647, 0.2234], ["C", "2i", 0.4161, 0.7247, 0.6335], ["C", "2i", 0.4387, 0.7196, 0.7331], ["C", "2i", 0.4294, 0.3555, 0.4195], ["O", "2i", 0.0063, 0.1824, 0.405], ["O", "2i", 0.1375, 0.1148, 0.1819], ["O", "2i", 0.1602, 0.1217, 0.5927], ["O", "2i", 0.2143, 0.9715, 0.3548], ["O", "2i", 0.298, 0.4157, 0.5703], ["O", "2i", 0.3528, 0.7065, 0.4423], ["O", "2i", 0.37, 0.9084, 0.5456], ["O", "2i", 0.4732, 0.9695, 0.8614], ["N", "2i", 0.2841, 0.0301, 0.1626], ["N", "2i", 0.4594, 0.3544, 0.5227], ["H", "2i", 0.0133, 0.75, -0.006], ["H", "2i", 0.0854, 0.5066, 0.2413], ["H", "2i", 0.1319, 0.4992, 0.4189], ["H", "2i", 0.2373, 0.2681, 0.6999], ["H", "2i", 0.2725, 0.9202, 0.0091], ["H", "2i", 0.323, 0.7816, 0.7758], ["Cl", "2i", 0.3199, 0.3827, 0.8632], ["Cl", "2i", 0.3619, 0.3743, 0.0992]], "relaxed_in": "r²SCAN+rVV10", "starting_structure": "a measured one from the Crystallography Open Database"}, "ground_state": {"method": "r²SCAN+rVV10", "program": "dft", "energy_above_hull_meV_per_atom": 443}, "notes_on_the_results": {"notes": ["By their coarse meshes of k-points, the list's energies can be several meV off.", "Spins are opposed in all of the Cu–Cu pairs at 2.50 Å and in none at 3.17 Å. The spins form (111) layers 2.1 to 2.5 Å apart, two up and two down.", "This is the lowest state found from 17 collinear starts. The list's distances and energies, per Cu, are from rougher runs with fewer k-points, on the structure relaxed from parallel spins. With the two compared states relaxed and with the full k-points, this state lies 18.2 meV per Cu below parallel spins. The list leaves out further states, from −16.7 up."]}}